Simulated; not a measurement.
{"material": "amorphous B₂Sr₂O₅ on GaN", "family": "amorphous insulators on GaN and silicon carbide", "design": {"channel": "GaN", "host": "Sr", "guest": "B", "share": 0.5, "nitrogen": 0}, "what": "one periodic stack of amorphous B₂Sr₂O₅ and GaN(0001), with two interfaces", "formula": "Ga120Sr26B26H18N120O74", "method": "Quenched from the melt with the learned potential PET-MAD, and partly relaxed in r²SCAN with the channel's inner planes held. The barriers use this stack's line-up, HSE06 edges for the channel, and dielectric-dependent PBE0 edges for the vibrating glass. The channel is two mirrored halves, whose backs are capped with hydrogen and face each other across a gap.", "check_against_measurements": {"summary": "Barriers for holes were compared with 18 photoemission values from three groups, mostly of simple oxides on GaN. A change of insulator within one group's values was 0.63 eV off, against 1.03 eV for predicting no change, but among the metal oxides alone it was hardly better than predicting no change. Barriers for electrons failed the same check (1.6 eV off, no better than no change), and oxynitrides, the interface's own dipole and the other properties are unchecked.", "properties": {"barrier for holes": {"bar": "missed, with an error in a change of 0.63 eV, where 0.5 was allowed and predicting no change gives 1.03", "least_change_taken_as_resolved": "0.65 eV"}}, "failed": {"barrier for electrons": "an error in a change of 1.63 eV, against a bar of 0.50 and 1.60 for predicting no change"}}, "known_limit": "Against 12 measured cases on GaN and SiC, ten of this method's conduction edges were within about 0.8 eV, as often high as low. MgO's was about 3 eV too low, and that of an oxide of Al and Ti 1.5 eV too high. So a change in the barrier for electrons between insulators was no better than predicting none.", "caveats": ["By our own rule, a cell is partly crystallised if its cations' strongest Bragg peak is over half a perfect crystal's. Glassy ones have 0.15 to 0.4 of it, and some lie between.", "The hybrid's gaps of these glasses can miss those of real films by about 2 eV either way. Silica's is 9.9 eV against a measured 8.9 (Afanas'ev and Stesmans, 2000), and MgO's barriers on GaN are 2.3 eV for holes and 0.1 for electrons, against a measured 1.2 and 2.8 (Supardan and colleagues, 2019)."], "quench_ps": 13.8, "partly_crystallised": false, "strongest_bragg_peak_of_the_cations": 0.161, "barriers_ev": {"electrons": 2.246, "holes": 1.333}, "r2scan_gap_at_one_k_point_ev": 1.931, "largest_force_left_ev_angstrom": 0.051, "structure_from_learned_potential": {"lattice_angstrom": [[9.567, 5.524, 0.0], [-9.567, 5.524, 0.0], [0.0, 0.0, 49.279]], "sites_fractional": [["Ga", 0.0043, 0.503, 0.569], ["Ga", 0.1678, 0.8345, 0.5721], ["Ga", 0.9966, 0.9955, 0.5686], ["Ga", 0.1715, 0.3305, 0.5711], ["Ga", 0.3263, 0.6613, 0.5698], ["Ga", 0.332, 0.1686, 0.5677], ["Ga", 0.5036, 0.5041, 0.5666], ["Ga", 0.6621, 0.8274, 0.5699], ["Ga", 0.5007, 0.9998, 0.5678], ["Ga", 0.6675, 0.3323, 0.5676], ["Ga", 0.8386, 0.6753, 0.5697], ["Ga", 0.8335, 0.1655, 0.5689], ["N", 0.1667, 0.6696, 0.5559], ["N", 0.3348, 0.0021, 0.5569], ["N", 0.1625, 0.1634, 0.556], ["N", 0.3322, 0.4978, 0.5562], ["N", 0.4955, 0.8293, 0.5573], ["N", 0.502, 0.3347, 0.5559], ["N", 0.6718, 0.6695, 0.5551], ["N", 0.8277, 0.997, 0.5569], ["N", 0.6685, 0.1666, 0.5548], ["N", 0.8349, 0.503, 0.5579], ["N", 0.0049, 0.8347, 0.5557], ["N", 0.0034, 0.3323, 0.5579], ["Ga", 0.167, 0.6681, 0.5168], ["Ga", 0.3326, 0.9993, 0.517], ["Ga", 0.1656, 0.1663, 0.5166], ["Ga", 0.3323, 0.4996, 0.5167], ["Ga", 0.4993, 0.8322, 0.517], ["Ga", 0.5003, 0.3333, 0.5161], ["Ga", 0.6683, 0.6678, 0.5161], ["Ga", 0.8323, 0.9993, 0.5169], ["Ga", 0.667, 0.1664, 0.5158], ["Ga", 0.834, 0.5013, 0.5171], ["Ga", 0.0014, 0.8334, 0.5167], ["Ga", 0.001, 0.3332, 0.5173], ["N", 0.0, 0.5, 0.5037], ["N", 0.1667, 0.8333, 0.5037], ["N", 0.0, 0.0, 0.5037], ["N", 0.1667, 0.3333, 0.5037], ["N", 0.3333, 0.6667, 0.5037], ["N", 0.3333, 0.1667, 0.5037], ["N", 0.5, 0.5, 0.5037], ["N", 0.6667, 0.8333, 0.5037], ["N", 0.5, 0.0, 0.5037], ["N", 0.6667, 0.3333, 0.5037], ["N", 0.8333, 0.6667, 0.5037], ["N", 0.8333, 0.1667, 0.5037], ["Ga", 0.0, 0.5, 0.464], ["Ga", 0.1667, 0.8333, 0.464], ["Ga", 0.0, 0.0, 0.464], ["Ga", 0.1667, 0.3333, 0.464], ["Ga", 0.3333, 0.6667, 0.464], ["Ga", 0.3333, 0.1667, 0.464], ["Ga", 0.5, 0.5, 0.464], ["Ga", 0.6667, 0.8333, 0.464], ["Ga", 0.5, 0.0, 0.464], ["Ga", 0.6667, 0.3333, 0.464], ["Ga", 0.8333, 0.6667, 0.464], ["Ga", 0.8333, 0.1667, 0.464], ["N", 0.1667, 0.6667, 0.451], ["N", 0.3333, 1.0, 0.451], ["N", 0.1667, 0.1667, 0.451], ["N", 0.3333, 0.5, 0.451], ["N", 0.5, 0.8333, 0.451], ["N", 0.5, 0.3333, 0.451], ["N", 0.6667, 0.6667, 0.451], ["N", 0.8333, 1.0, 0.451], ["N", 0.6667, 0.1667, 0.451], ["N", 0.8333, 0.5, 0.451], ["N", 0.0, 0.8333, 0.451], ["N", 1.0, 0.3333, 0.451], ["Ga", 0.1667, 0.6667, 0.4113], ["Ga", 0.3333, 1.0, 0.4113], ["Ga", 0.1667, 0.1667, 0.4113], ["Ga", 0.3333, 0.5, 0.4113], ["Ga", 0.5, 0.8333, 0.4113], ["Ga", 0.5, 0.3333, 0.4113], ["Ga", 0.6667, 0.6667, 0.4113], ["Ga", 0.8333, 1.0, 0.4113], ["Ga", 0.6667, 0.1667, 0.4113], ["Ga", 0.8333, 0.5, 0.4113], ["Ga", 0.0, 0.8333, 0.4113], ["Ga", 1.0, 0.3333, 0.4113], ["N", 0.0, 0.5, 0.3983], ["N", 0.1667, 0.8333, 0.3983], ["N", 0.0, 0.0, 0.3983], ["N", 0.1667, 0.3333, 0.3983], ["N", 0.3333, 0.6667, 0.3983], ["N", 0.3333, 0.1667, 0.3983], ["N", 0.5, 0.5, 0.3983], ["N", 0.6667, 0.8333, 0.3983], ["N", 0.5, 0.0, 0.3983], ["N", 0.6667, 0.3333, 0.3983], ["N", 0.8333, 0.6667, 0.3983], ["N", 0.8333, 0.1667, 0.3983], ["Ga", 0.0, 0.5, 0.3586], ["Ga", 0.1667, 0.8333, 0.3586], ["Ga", 0.0, 0.0, 0.3586], ["Ga", 0.1667, 0.3333, 0.3586], ["Ga", 0.3333, 0.6667, 0.3586], ["Ga", 0.3333, 0.1667, 0.3586], ["Ga", 0.5, 0.5, 0.3586], ["Ga", 0.6667, 0.8333, 0.3586], ["Ga", 0.5, 0.0, 0.3586], ["Ga", 0.6667, 0.3333, 0.3586], ["Ga", 0.8333, 0.6667, 0.3586], ["Ga", 0.8333, 0.1667, 0.3586], ["N", 0.1667, 0.6667, 0.3456], ["N", 0.3333, 1.0, 0.3456], ["N", 0.1667, 0.1667, 0.3456], ["N", 0.3333, 0.5, 0.3456], ["N", 0.5, 0.8333, 0.3456], ["N", 0.5, 0.3333, 0.3456], ["N", 0.6667, 0.6667, 0.3456], ["N", 0.8333, 1.0, 0.3456], ["N", 0.6667, 0.1667, 0.3456], ["N", 0.8333, 0.5, 0.3456], ["N", 0.0, 0.8333, 0.3456], ["N", 1.0, 0.3333, 0.3456], ["H", 0.3333, 1.0, 0.3249], ["H", 0.1667, 0.1667, 0.3249], ["H", 0.3333, 0.5, 0.3249], ["H", 0.5, 0.8333, 0.3249], ["H", 0.6667, 0.6667, 0.3249], ["H", 0.6667, 0.1667, 0.3249], ["H", 0.8333, 0.5, 0.3249], ["H", 0.0, 0.8333, 0.3249], ["H", 1.0, 0.3333, 0.3249], ["Ga", 0.992, 0.4986, 0.9997], ["Ga", 0.1662, 0.8303, 0.9989], ["Ga", 0.0034, 0.0087, 0.9989], ["Ga", 0.1626, 0.3334, 0.0017], ["Ga", 0.3327, 0.6637, 0.0], ["Ga", 0.3323, 0.1666, 0.001], ["Ga", 0.4968, 0.503, 0.9994], ["Ga", 0.671, 0.8335, 0.0009], ["Ga", 0.4972, 0.0036, 0.003], ["Ga", 0.671, 0.3384, 0.9988], ["Ga", 0.8315, 0.6626, 0.9997], ["Ga", 0.8257, 0.158, 0.9998], ["N", 0.1652, 0.6642, 0.0121], ["N", 0.3265, 0.9968, 0.0142], ["N", 0.1687, 0.1693, 0.0136], ["N", 0.3302, 0.498, 0.0139], ["N", 0.5007, 0.8345, 0.0121], ["N", 0.5005, 0.3357, 0.0114], ["N", 0.666, 0.6655, 0.013], ["N", 0.8362, 0.9998, 0.0139], ["N", 0.6662, 0.1696, 0.0133], ["N", 0.8314, 0.5007, 0.0148], ["N", 0.0002, 0.8364, 0.0104], ["N", 0.9917, 0.3298, 0.0123], ["Ga", 0.1663, 0.6663, 0.0522], ["Ga", 0.3316, 0.9992, 0.0533], ["Ga", 0.1668, 0.1667, 0.0529], ["Ga", 0.3333, 0.4997, 0.053], ["Ga", 0.5002, 0.833, 0.0525], ["Ga", 0.5009, 0.3341, 0.0519], ["Ga", 0.6669, 0.6661, 0.0525], ["Ga", 0.8343, 0.0004, 0.0529], ["Ga", 0.6677, 0.1683, 0.0528], ["Ga", 0.8331, 0.4999, 0.0532], ["Ga", 0.0001, 0.8339, 0.0516], ["Ga", 0.9983, 0.333, 0.0523], ["N", 0.0, 0.5, 0.0657], ["N", 0.1667, 0.8333, 0.0657], ["N", 0.0, 0.0, 0.0657], ["N", 0.1667, 0.3333, 0.0657], ["N", 0.3333, 0.6667, 0.0657], ["N", 0.3333, 0.1667, 0.0657], ["N", 0.5, 0.5, 0.0657], ["N", 0.6667, 0.8333, 0.0657], ["N", 0.5, 0.0, 0.0657], ["N", 0.6667, 0.3333, 0.0657], ["N", 0.8333, 0.6667, 0.0657], ["N", 0.8333, 0.1667, 0.0657], ["Ga", 0.0, 0.5, 0.1054], ["Ga", 0.1667, 0.8333, 0.1054], ["Ga", 0.0, 0.0, 0.1054], ["Ga", 0.1667, 0.3333, 0.1054], ["Ga", 0.3333, 0.6667, 0.1054], ["Ga", 0.3333, 0.1667, 0.1054], ["Ga", 0.5, 0.5, 0.1054], ["Ga", 0.6667, 0.8333, 0.1054], ["Ga", 0.5, 0.0, 0.1054], ["Ga", 0.6667, 0.3333, 0.1054], ["Ga", 0.8333, 0.6667, 0.1054], ["Ga", 0.8333, 0.1667, 0.1054], ["N", 0.1667, 0.6667, 0.1184], ["N", 0.3333, 1.0, 0.1184], ["N", 0.1667, 0.1667, 0.1184], ["N", 0.3333, 0.5, 0.1184], ["N", 0.5, 0.8333, 0.1184], ["N", 0.5, 0.3333, 0.1184], ["N", 0.6667, 0.6667, 0.1184], ["N", 0.8333, 1.0, 0.1184], ["N", 0.6667, 0.1667, 0.1184], ["N", 0.8333, 0.5, 0.1184], ["N", 0.0, 0.8333, 0.1184], ["N", 1.0, 0.3333, 0.1184], ["Ga", 0.1667, 0.6667, 0.1581], ["Ga", 0.3333, 1.0, 0.1581], ["Ga", 0.1667, 0.1667, 0.1581], ["Ga", 0.3333, 0.5, 0.1581], ["Ga", 0.5, 0.8333, 0.1581], ["Ga", 0.5, 0.3333, 0.1581], ["Ga", 0.6667, 0.6667, 0.1581], ["Ga", 0.8333, 1.0, 0.1581], ["Ga", 0.6667, 0.1667, 0.1581], ["Ga", 0.8333, 0.5, 0.1581], ["Ga", 0.0, 0.8333, 0.1581], ["Ga", 1.0, 0.3333, 0.1581], ["N", 0.0, 0.5, 0.1711], ["N", 0.1667, 0.8333, 0.1711], ["N", 0.0, 0.0, 0.1711], ["N", 0.1667, 0.3333, 0.1711], ["N", 0.3333, 0.6667, 0.1711], ["N", 0.3333, 0.1667, 0.1711], ["N", 0.5, 0.5, 0.1711], ["N", 0.6667, 0.8333, 0.1711], ["N", 0.5, 0.0, 0.1711], ["N", 0.6667, 0.3333, 0.1711], ["N", 0.8333, 0.6667, 0.1711], ["N", 0.8333, 0.1667, 0.1711], ["Ga", 0.0, 0.5, 0.2108], ["Ga", 0.1667, 0.8333, 0.2108], ["Ga", 0.0, 0.0, 0.2108], ["Ga", 0.1667, 0.3333, 0.2108], ["Ga", 0.3333, 0.6667, 0.2108], ["Ga", 0.3333, 0.1667, 0.2108], ["Ga", 0.5, 0.5, 0.2108], ["Ga", 0.6667, 0.8333, 0.2108], ["Ga", 0.5, 0.0, 0.2108], ["Ga", 0.6667, 0.3333, 0.2108], ["Ga", 0.8333, 0.6667, 0.2108], ["Ga", 0.8333, 0.1667, 0.2108], ["N", 0.1667, 0.6667, 0.2238], ["N", 0.3333, 1.0, 0.2238], ["N", 0.1667, 0.1667, 0.2238], ["N", 0.3333, 0.5, 0.2238], ["N", 0.5, 0.8333, 0.2238], ["N", 0.5, 0.3333, 0.2238], ["N", 0.6667, 0.6667, 0.2238], ["N", 0.8333, 1.0, 0.2238], ["N", 0.6667, 0.1667, 0.2238], ["N", 0.8333, 0.5, 0.2238], ["N", 0.0, 0.8333, 0.2238], ["N", 1.0, 0.3333, 0.2238], ["H", 0.3333, 1.0, 0.2445], ["H", 0.1667, 0.1667, 0.2445], ["H", 0.3333, 0.5, 0.2445], ["H", 0.5, 0.8333, 0.2445], ["H", 0.6667, 0.6667, 0.2445], ["H", 0.6667, 0.1667, 0.2445], ["H", 0.8333, 0.5, 0.2445], ["H", 0.0, 0.8333, 0.2445], ["H", 1.0, 0.3333, 0.2445], ["Sr", 0.3546, 0.0254, 0.6344], ["O", 0.9125, 0.7587, 0.8534], ["Sr", 0.7972, 0.0394, 0.8232], ["O", 0.3793, 0.4696, 0.8489], ["O", 0.5656, 0.8806, 0.6952], ["O", 0.6433, 0.7241, 0.7064], ["Sr", 0.0066, 0.6904, 0.6441], ["Sr", 0.8956, 0.6845, 0.8024], ["O", 0.5822, 0.2155, 0.6688], ["O", 0.4752, 0.0376, 0.9669], ["O", 0.7725, 0.0934, 0.9639], ["O", 0.3959, 0.6321, 0.6978], ["O", 0.2313, 0.4156, 0.7959], ["O", 0.1396, 0.321, 0.9646], ["O", 0.0857, 0.2434, 0.8599], ["B", 0.8031, 0.35, 0.8182], ["O", 0.1973, 0.1182, 0.877], ["O", 0.5497, 0.9944, 0.8036], ["Sr", 0.7077, 0.8927, 0.6547], ["O", 0.971, 0.9999, 0.855], ["O", 0.6672, 0.3098, 0.8262], ["B", 0.5305, 0.7403, 0.7005], ["O", 0.1245, 0.9126, 0.7947], ["O", 0.2867, 0.6223, 0.6064], ["O", 0.4055, 0.5827, 0.9221], ["Sr", 0.1014, 0.9856, 0.9201], ["O", 0.9139, 0.2301, 0.7221], ["B", 0.9084, 0.8485, 0.6189], ["Sr", 0.5432, 0.8093, 0.8861], ["Sr", 0.6392, 0.1554, 0.9314], ["O", 0.8789, 0.3314, 0.9099], ["B", 0.0945, 0.1241, 0.8634], ["Sr", 0.1012, 0.8598, 0.7447], ["O", 0.9603, 0.5041, 0.9633], ["Sr", 0.1316, 0.4618, 0.8404], ["B", 0.1767, 0.4449, 0.7764], ["O", 0.6523, 0.5735, 0.8188], ["O", 0.0732, 0.348, 0.6847], ["B", 0.1757, 0.8186, 0.693], ["O", 0.5236, 0.5261, 0.6035], ["O", 0.1962, 0.6081, 0.8802], ["O", 0.3345, 0.1969, 0.6049], ["B", 0.5073, 0.5742, 0.8564], ["Sr", 0.3135, 0.4923, 0.6573], ["O", 0.8306, 0.5132, 0.9231], ["O", 0.6276, 0.7818, 0.6067], ["O", 0.6662, 0.2914, 0.6055], ["O", 0.5704, 0.7048, 0.8417], ["O", 0.9086, 0.853, 0.6468], ["O", 0.1788, 0.8417, 0.6085], ["O", 0.5723, 0.5686, 0.8795], ["B", 0.3884, 0.2231, 0.747], ["O", 0.2648, 0.8361, 0.7139], ["O", 0.0289, 0.5144, 0.6063], ["O", 0.1918, 0.3099, 0.6086], ["O", 0.3253, 0.1128, 0.733], ["Sr", 0.4378, 0.3655, 0.8095], ["O", 0.7017, 0.8443, 0.9636], ["B", 0.5738, 0.6498, 0.6181], ["Sr", 0.0762, 0.0438, 0.6783], ["Sr", 0.7845, 0.9671, 0.726], ["Sr", 0.6929, 0.6572, 0.9279], ["O", 0.0269, 0.0642, 0.962], ["O", 0.3338, 0.9865, 0.9294], ["Sr", 0.5147, 0.0859, 0.8502], ["O", 0.8359, 0.2676, 0.8021], ["O", 0.1001, 0.2088, 0.9229], ["B", 0.6594, 0.7018, 0.8209], ["Sr", 0.5758, 0.3995, 0.6383], ["Sr", 0.8039, 0.6309, 0.712], ["O", 0.1961, 0.7479, 0.916], ["O", 0.3338, 0.6376, 0.963], ["O", 0.7825, 0.4455, 0.6666], ["O", 0.3255, 0.108, 0.8197], ["O", 0.6846, 0.03, 0.864], ["O", 0.6872, 0.9576, 0.9243], ["O", 0.3213, 0.1356, 0.963], ["O", 0.9619, 0.9715, 0.6051], ["O", 0.3553, 0.8582, 0.8777], ["O", 0.5674, 0.6337, 0.6454], ["B", 0.6665, 0.1656, 0.6067], ["O", 0.1496, 0.5706, 0.6466], ["B", 0.6879, 0.3314, 0.6829], ["Sr", 0.1676, 0.573, 0.7115], ["O", 0.8555, 0.7149, 0.607], ["B", 0.2409, 0.8448, 0.9362], ["B", 0.5846, 0.0356, 0.7797], ["O", 0.1787, 0.8214, 0.9607], ["B", 0.088, 0.1981, 0.9506], ["O", 0.4866, 0.5344, 0.9626], ["B", 0.9589, 0.2327, 0.6964], ["B", 0.8328, 0.5021, 0.9541], ["B", 0.2667, 0.253, 0.62], ["B", 0.4085, 0.5852, 0.9497], ["O", 0.9632, 0.9144, 0.7177], ["Sr", 0.1148, 0.4977, 0.9301], ["O", 0.1209, 0.4792, 0.758], ["O", 0.6203, 0.0692, 0.7551], ["Sr", 0.9206, 0.3333, 0.6459], ["O", 0.9121, 0.4816, 0.8266], ["O", 0.7063, 0.3658, 0.9619], ["Sr", 0.7533, 0.5104, 0.8598], ["O", 0.8233, 0.6245, 0.9633], ["Sr", 0.4957, 0.051, 0.709], ["Sr", 0.3231, 0.363, 0.8942], ["Sr", 0.8798, 0.1202, 0.8937], ["B", 0.1609, 0.5758, 0.619], ["B", 0.7969, 0.3915, 0.9083], ["O", 0.7441, 0.8124, 0.8057], ["O", 0.9066, 0.6182, 0.7551], ["B", 0.2514, 0.7415, 0.889], ["O", 0.6945, 0.3376, 0.7105], ["O", 0.0458, 0.6984, 0.6934], ["B", 0.3729, 0.0541, 0.9553], ["O", 0.8859, 0.115, 0.6791], ["O", 0.6722, 0.3255, 0.8944], ["O", 0.7926, 0.167, 0.607], ["O", 0.2105, 0.9159, 0.6726], ["O", 0.543, 0.0396, 0.6056], ["B", 0.223, 0.0089, 0.8079], ["Sr", 0.8394, 0.3586, 0.7531], ["B", 0.7229, 0.9644, 0.951], ["O", 0.2921, 0.2579, 0.6473], ["O", 0.4499, 0.3296, 0.7616], ["O", 0.8827, 0.8606, 0.895], ["B", 0.9204, 0.863, 0.8682]]}, "structure_after_r2scan": {"lattice_angstrom": [[9.567, 5.524, 0.0], [-9.567, 5.524, 0.0], [0.0, 0.0, 49.279]], "sites_fractional": [["Ga", 0.005, 0.5028, 0.5692], ["Ga", 0.1687, 0.8345, 0.5721], ["Ga", 0.9973, 0.9953, 0.569], ["Ga", 0.172, 0.3302, 0.5713], ["Ga", 0.327, 0.661, 0.5699], ["Ga", 0.3327, 0.1692, 0.5678], ["Ga", 0.5044, 0.5045, 0.5668], ["Ga", 0.6628, 0.8275, 0.5705], ["Ga", 0.5017, 0.9999, 0.5679], ["Ga", 0.6681, 0.3326, 0.5675], ["Ga", 0.8398, 0.6756, 0.5701], ["Ga", 0.8343, 0.1658, 0.569], ["N", 0.1674, 0.6691, 0.5559], ["N", 0.336, 0.0027, 0.5569], ["N", 0.1629, 0.1633, 0.5561], ["N", 0.3328, 0.4975, 0.5563], ["N", 0.4964, 0.8292, 0.5574], ["N", 0.5028, 0.3353, 0.5558], ["N", 0.673, 0.6702, 0.5553], ["N", 0.8284, 0.997, 0.5571], ["N", 0.6696, 0.1669, 0.5547], ["N", 0.8359, 0.5033, 0.5579], ["N", 0.0055, 0.8348, 0.5558], ["N", 0.0042, 0.3323, 0.5579], ["Ga", 0.1672, 0.6681, 0.5169], ["Ga", 0.3327, 0.9994, 0.5171], ["Ga", 0.1655, 0.1663, 0.5167], ["Ga", 0.3323, 0.4995, 0.5168], ["Ga", 0.4994, 0.8322, 0.5172], ["Ga", 0.5003, 0.3335, 0.5162], ["Ga", 0.6686, 0.668, 0.5164], ["Ga", 0.8323, 0.9992, 0.5171], ["Ga", 0.6671, 0.1665, 0.5159], ["Ga", 0.8343, 0.5016, 0.5172], ["Ga", 0.0014, 0.8335, 0.5169], ["Ga", 0.0012, 0.3332, 0.5174], ["N", 0.0, 0.5, 0.5037], ["N", 0.1667, 0.8333, 0.5037], ["N", 0.0, 0.0, 0.5037], ["N", 0.1667, 0.3333, 0.5037], ["N", 0.3333, 0.6667, 0.5037], ["N", 0.3333, 0.1667, 0.5037], ["N", 0.5, 0.5, 0.5037], ["N", 0.6667, 0.8333, 0.5037], ["N", 0.5, 0.0, 0.5037], ["N", 0.6667, 0.3333, 0.5037], ["N", 0.8333, 0.6667, 0.5037], ["N", 0.8333, 0.1667, 0.5037], ["Ga", 0.0, 0.5, 0.464], ["Ga", 0.1667, 0.8333, 0.464], ["Ga", 0.0, 0.0, 0.464], ["Ga", 0.1667, 0.3333, 0.464], ["Ga", 0.3333, 0.6667, 0.464], ["Ga", 0.3333, 0.1667, 0.464], ["Ga", 0.5, 0.5, 0.464], ["Ga", 0.6667, 0.8333, 0.464], ["Ga", 0.5, 0.0, 0.464], ["Ga", 0.6667, 0.3333, 0.464], ["Ga", 0.8333, 0.6667, 0.464], ["Ga", 0.8333, 0.1667, 0.464], ["N", 0.1667, 0.6667, 0.451], ["N", 0.3333, 1.0, 0.451], ["N", 0.1667, 0.1667, 0.451], ["N", 0.3333, 0.5, 0.451], ["N", 0.5, 0.8333, 0.451], ["N", 0.5, 0.3333, 0.451], ["N", 0.6667, 0.6667, 0.451], ["N", 0.8333, 1.0, 0.451], ["N", 0.6667, 0.1667, 0.451], ["N", 0.8333, 0.5, 0.451], ["N", 0.0, 0.8333, 0.451], ["N", 1.0, 0.3333, 0.451], ["Ga", 0.1667, 0.6667, 0.4113], ["Ga", 0.3333, 1.0, 0.4113], ["Ga", 0.1667, 0.1667, 0.4113], ["Ga", 0.3333, 0.5, 0.4113], ["Ga", 0.5, 0.8333, 0.4113], ["Ga", 0.5, 0.3333, 0.4113], ["Ga", 0.6667, 0.6667, 0.4113], ["Ga", 0.8333, 1.0, 0.4113], ["Ga", 0.6667, 0.1667, 0.4113], ["Ga", 0.8333, 0.5, 0.4113], ["Ga", 0.0, 0.8333, 0.4113], ["Ga", 1.0, 0.3333, 0.4113], ["N", 0.0, 0.5, 0.3983], ["N", 0.1667, 0.8333, 0.3983], ["N", 0.0, 0.0, 0.3983], ["N", 0.1667, 0.3333, 0.3983], ["N", 0.3333, 0.6667, 0.3983], ["N", 0.3333, 0.1667, 0.3983], ["N", 0.5, 0.5, 0.3983], ["N", 0.6667, 0.8333, 0.3983], ["N", 0.5, 0.0, 0.3983], ["N", 0.6667, 0.3333, 0.3983], ["N", 0.8333, 0.6667, 0.3983], ["N", 0.8333, 0.1667, 0.3983], ["Ga", 0.0, 0.5, 0.3586], ["Ga", 0.1667, 0.8333, 0.3586], ["Ga", 0.0, 0.0, 0.3586], ["Ga", 0.1667, 0.3333, 0.3586], ["Ga", 0.3333, 0.6667, 0.3586], ["Ga", 0.3333, 0.1667, 0.3586], ["Ga", 0.5, 0.5, 0.3586], ["Ga", 0.6667, 0.8333, 0.3586], ["Ga", 0.5, 0.0, 0.3586], ["Ga", 0.6667, 0.3333, 0.3586], ["Ga", 0.8333, 0.6667, 0.3586], ["Ga", 0.8333, 0.1667, 0.3586], ["N", 0.1667, 0.6667, 0.3456], ["N", 0.3333, 1.0, 0.3456], ["N", 0.1667, 0.1667, 0.3456], ["N", 0.3333, 0.5, 0.3456], ["N", 0.5, 0.8333, 0.3456], ["N", 0.5, 0.3333, 0.3456], ["N", 0.6667, 0.6667, 0.3456], ["N", 0.8333, 1.0, 0.3456], ["N", 0.6667, 0.1667, 0.3456], ["N", 0.8333, 0.5, 0.3456], ["N", 0.0, 0.8333, 0.3456], ["N", 1.0, 0.3333, 0.3456], ["H", 0.3333, 1.0, 0.3249], ["H", 0.1667, 0.1667, 0.3249], ["H", 0.3333, 0.5, 0.3249], ["H", 0.5, 0.8333, 0.3249], ["H", 0.6667, 0.6667, 0.3249], ["H", 0.6667, 0.1667, 0.3249], ["H", 0.8333, 0.5, 0.3249], ["H", 0.0, 0.8333, 0.3249], ["H", 1.0, 0.3333, 0.3249], ["Ga", 0.9914, 0.4987, 1.0], ["Ga", 0.166, 0.8294, 0.9985], ["Ga", 0.0039, 0.0094, 0.9985], ["Ga", 0.1631, 0.3335, 0.0019], ["Ga", 0.333, 0.6633, 0.9998], ["Ga", 0.3322, 0.1655, 0.0006], ["Ga", 0.4976, 0.5035, 0.9998], ["Ga", 0.6714, 0.8344, 0.0005], ["Ga", 0.4974, 0.0032, 0.0025], ["Ga", 0.6708, 0.339, 0.9989], ["Ga", 0.8315, 0.6632, 0.9999], ["Ga", 0.8259, 0.159, 0.9998], ["N", 0.1656, 0.6641, 0.0121], ["N", 0.3267, 0.9962, 0.014], ["N", 0.1691, 0.1689, 0.0135], ["N", 0.3305, 0.4982, 0.014], ["N", 0.5009, 0.8344, 0.012], ["N", 0.5, 0.3352, 0.0114], ["N", 0.6667, 0.667, 0.0131], ["N", 0.8369, 0.0006, 0.0137], ["N", 0.6658, 0.1697, 0.0132], ["N", 0.8312, 0.5011, 0.015], ["N", 0.0011, 0.8372, 0.0103], ["N", 0.9921, 0.3303, 0.0125], ["Ga", 0.1664, 0.6663, 0.0521], ["Ga", 0.3316, 0.9991, 0.0531], ["Ga", 0.1669, 0.1666, 0.0528], ["Ga", 0.3333, 0.4998, 0.053], ["Ga", 0.5002, 0.8331, 0.0523], ["Ga", 0.5006, 0.334, 0.0519], ["Ga", 0.667, 0.6666, 0.0525], ["Ga", 0.8344, 0.0004, 0.0528], ["Ga", 0.6675, 0.1683, 0.0526], ["Ga", 0.8329, 0.4999, 0.0533], ["Ga", 0.0003, 0.8342, 0.0514], ["Ga", 0.9982, 0.333, 0.0523], ["N", 0.0, 0.5, 0.0657], ["N", 0.1667, 0.8333, 0.0657], ["N", 0.0, 0.0, 0.0657], ["N", 0.1667, 0.3333, 0.0657], ["N", 0.3333, 0.6667, 0.0657], ["N", 0.3333, 0.1667, 0.0657], ["N", 0.5, 0.5, 0.0657], ["N", 0.6667, 0.8333, 0.0657], ["N", 0.5, 0.0, 0.0657], ["N", 0.6667, 0.3333, 0.0657], ["N", 0.8333, 0.6667, 0.0657], ["N", 0.8333, 0.1667, 0.0657], ["Ga", 0.0, 0.5, 0.1054], ["Ga", 0.1667, 0.8333, 0.1054], ["Ga", 0.0, 0.0, 0.1054], ["Ga", 0.1667, 0.3333, 0.1054], ["Ga", 0.3333, 0.6667, 0.1054], ["Ga", 0.3333, 0.1667, 0.1054], ["Ga", 0.5, 0.5, 0.1054], ["Ga", 0.6667, 0.8333, 0.1054], ["Ga", 0.5, 0.0, 0.1054], ["Ga", 0.6667, 0.3333, 0.1054], ["Ga", 0.8333, 0.6667, 0.1054], ["Ga", 0.8333, 0.1667, 0.1054], ["N", 0.1667, 0.6667, 0.1184], ["N", 0.3333, 1.0, 0.1184], ["N", 0.1667, 0.1667, 0.1184], ["N", 0.3333, 0.5, 0.1184], ["N", 0.5, 0.8333, 0.1184], ["N", 0.5, 0.3333, 0.1184], ["N", 0.6667, 0.6667, 0.1184], ["N", 0.8333, 1.0, 0.1184], ["N", 0.6667, 0.1667, 0.1184], ["N", 0.8333, 0.5, 0.1184], ["N", 0.0, 0.8333, 0.1184], ["N", 1.0, 0.3333, 0.1184], ["Ga", 0.1667, 0.6667, 0.1581], ["Ga", 0.3333, 1.0, 0.1581], ["Ga", 0.1667, 0.1667, 0.1581], ["Ga", 0.3333, 0.5, 0.1581], ["Ga", 0.5, 0.8333, 0.1581], ["Ga", 0.5, 0.3333, 0.1581], ["Ga", 0.6667, 0.6667, 0.1581], ["Ga", 0.8333, 1.0, 0.1581], ["Ga", 0.6667, 0.1667, 0.1581], ["Ga", 0.8333, 0.5, 0.1581], ["Ga", 0.0, 0.8333, 0.1581], ["Ga", 1.0, 0.3333, 0.1581], ["N", 0.0, 0.5, 0.1711], ["N", 0.1667, 0.8333, 0.1711], ["N", 0.0, 0.0, 0.1711], ["N", 0.1667, 0.3333, 0.1711], ["N", 0.3333, 0.6667, 0.1711], ["N", 0.3333, 0.1667, 0.1711], ["N", 0.5, 0.5, 0.1711], ["N", 0.6667, 0.8333, 0.1711], ["N", 0.5, 0.0, 0.1711], ["N", 0.6667, 0.3333, 0.1711], ["N", 0.8333, 0.6667, 0.1711], ["N", 0.8333, 0.1667, 0.1711], ["Ga", 0.0, 0.5, 0.2108], ["Ga", 0.1667, 0.8333, 0.2108], ["Ga", 0.0, 0.0, 0.2108], ["Ga", 0.1667, 0.3333, 0.2108], ["Ga", 0.3333, 0.6667, 0.2108], ["Ga", 0.3333, 0.1667, 0.2108], ["Ga", 0.5, 0.5, 0.2108], ["Ga", 0.6667, 0.8333, 0.2108], ["Ga", 0.5, 0.0, 0.2108], ["Ga", 0.6667, 0.3333, 0.2108], ["Ga", 0.8333, 0.6667, 0.2108], ["Ga", 0.8333, 0.1667, 0.2108], ["N", 0.1667, 0.6667, 0.2238], ["N", 0.3333, 1.0, 0.2238], ["N", 0.1667, 0.1667, 0.2238], ["N", 0.3333, 0.5, 0.2238], ["N", 0.5, 0.8333, 0.2238], ["N", 0.5, 0.3333, 0.2238], ["N", 0.6667, 0.6667, 0.2238], ["N", 0.8333, 1.0, 0.2238], ["N", 0.6667, 0.1667, 0.2238], ["N", 0.8333, 0.5, 0.2238], ["N", 0.0, 0.8333, 0.2238], ["N", 1.0, 0.3333, 0.2238], ["H", 0.3333, 1.0, 0.2445], ["H", 0.1667, 0.1667, 0.2445], ["H", 0.3333, 0.5, 0.2445], ["H", 0.5, 0.8333, 0.2445], ["H", 0.6667, 0.6667, 0.2445], ["H", 0.6667, 0.1667, 0.2445], ["H", 0.8333, 0.5, 0.2445], ["H", 0.0, 0.8333, 0.2445], ["H", 1.0, 0.3333, 0.2445], ["Sr", 0.3565, 0.0275, 0.6341], ["O", 0.9039, 0.7644, 0.8511], ["Sr", 0.7942, 0.0389, 0.822], ["O", 0.3748, 0.4873, 0.8419], ["O", 0.5668, 0.8842, 0.6958], ["O", 0.646, 0.7271, 0.7043], ["Sr", 0.0139, 0.6894, 0.6443], ["Sr", 0.8936, 0.6853, 0.8006], ["O", 0.5908, 0.2179, 0.6675], ["O", 0.474, 0.0318, 0.9663], ["O", 0.7746, 0.0986, 0.9638], ["O", 0.3966, 0.635, 0.6986], ["O", 0.1963, 0.3674, 0.7943], ["O", 0.1403, 0.3217, 0.9649], ["O", 0.085, 0.2532, 0.8587], ["B", 0.7974, 0.353, 0.8178], ["O", 0.2024, 0.135, 0.8758], ["O", 0.547, 0.9981, 0.804], ["Sr", 0.7165, 0.8879, 0.6565], ["O", 0.9758, 0.0093, 0.8538], ["O", 0.6607, 0.313, 0.8253], ["B", 0.5312, 0.7435, 0.7002], ["O", 0.1314, 0.908, 0.7945], ["O", 0.2891, 0.6215, 0.6065], ["O", 0.4246, 0.5942, 0.9223], ["Sr", 0.1112, 0.9991, 0.9183], ["O", 0.9135, 0.2232, 0.7236], ["B", 0.9148, 0.8482, 0.6194], ["Sr", 0.5553, 0.8137, 0.8848], ["Sr", 0.6401, 0.1603, 0.9311], ["O", 0.8775, 0.3347, 0.9103], ["B", 0.0971, 0.1352, 0.862], ["Sr", 0.0978, 0.8542, 0.7446], ["O", 0.958, 0.5038, 0.9636], ["Sr", 0.1233, 0.465, 0.8377], ["B", 0.1539, 0.4152, 0.7758], ["O", 0.6461, 0.579, 0.8144], ["O", 0.0759, 0.3477, 0.6868], ["B", 0.1867, 0.822, 0.6939], ["O", 0.5246, 0.5265, 0.6036], ["O", 0.2056, 0.5912, 0.8818], ["O", 0.3352, 0.1982, 0.6049], ["B", 0.5028, 0.5886, 0.8503], ["Sr", 0.3166, 0.4915, 0.6587], ["O", 0.8292, 0.5158, 0.9233], ["O", 0.6304, 0.7828, 0.6073], ["O", 0.6659, 0.2928, 0.6053], ["O", 0.5743, 0.721, 0.8364], ["O", 0.919, 0.8536, 0.6473], ["O", 0.1817, 0.8424, 0.6084], ["O", 0.5599, 0.5779, 0.8743], ["B", 0.3581, 0.2266, 0.739], ["O", 0.2699, 0.84, 0.7161], ["O", 0.0307, 0.5125, 0.6065], ["O", 0.1901, 0.3085, 0.6089], ["O", 0.3004, 0.1305, 0.7215], ["Sr", 0.4307, 0.364, 0.8057], ["O", 0.7026, 0.849, 0.9633], ["B", 0.575, 0.6501, 0.6183], ["Sr", 0.0919, 0.0489, 0.6805], ["Sr", 0.7852, 0.9619, 0.7266], ["Sr", 0.6952, 0.6611, 0.9282], ["O", 0.0286, 0.0654, 0.9614], ["O", 0.3308, 0.9811, 0.9287], ["Sr", 0.5141, 0.0894, 0.8504], ["O", 0.8322, 0.2695, 0.8026], ["O", 0.0978, 0.2147, 0.9227], ["B", 0.659, 0.7104, 0.8157], ["Sr", 0.5831, 0.4031, 0.6382], ["Sr", 0.8093, 0.6344, 0.7101], ["O", 0.2003, 0.7389, 0.916], ["O", 0.3345, 0.6355, 0.9628], ["O", 0.7905, 0.4485, 0.6664], ["O", 0.3268, 0.1094, 0.8193], ["O", 0.6866, 0.0355, 0.8632], ["O", 0.6932, 0.9658, 0.9238], ["O", 0.3199, 0.1293, 0.9629], ["O", 0.9654, 0.9707, 0.6054], ["O", 0.3551, 0.8437, 0.8772], ["O", 0.5685, 0.6324, 0.6457], ["B", 0.6675, 0.1676, 0.6067], ["O", 0.1516, 0.5638, 0.6466], ["B", 0.6942, 0.3329, 0.6821], ["Sr", 0.1689, 0.573, 0.7132], ["O", 0.8589, 0.7139, 0.6074], ["B", 0.2397, 0.8385, 0.9356], ["B", 0.5776, 0.0482, 0.7805], ["O", 0.1797, 0.8171, 0.9604], ["B", 0.0876, 0.2002, 0.9503], ["O", 0.4932, 0.5396, 0.9633], ["B", 0.9622, 0.2297, 0.698], ["B", 0.8309, 0.5028, 0.9542], ["B", 0.2667, 0.253, 0.6201], ["B", 0.4164, 0.59, 0.9499], ["O", 0.9586, 0.9052, 0.7177], ["Sr", 0.1108, 0.4915, 0.9314], ["O", 0.1116, 0.4723, 0.7592], ["O", 0.6072, 0.0889, 0.7561], ["Sr", 0.9268, 0.3278, 0.6465], ["O", 0.905, 0.4861, 0.826], ["O", 0.7046, 0.3662, 0.9621], ["Sr", 0.7411, 0.5157, 0.858], ["O", 0.8214, 0.6247, 0.9637], ["Sr", 0.4954, 0.0555, 0.7076], ["Sr", 0.3098, 0.3917, 0.8893], ["Sr", 0.8824, 0.1284, 0.8927], ["B", 0.163, 0.5718, 0.619], ["B", 0.7982, 0.3975, 0.9076], ["O", 0.7483, 0.8192, 0.8004], ["O", 0.9079, 0.6161, 0.7538], ["B", 0.2566, 0.7275, 0.8893], ["O", 0.6965, 0.3367, 0.7097], ["O", 0.0559, 0.7033, 0.6936], ["B", 0.3703, 0.047, 0.9549], ["O", 0.8941, 0.113, 0.6803], ["O", 0.6763, 0.3343, 0.893], ["O", 0.794, 0.1701, 0.6069], ["O", 0.2275, 0.9191, 0.6734], ["O", 0.5441, 0.0417, 0.6054], ["B", 0.2267, 0.0075, 0.8077], ["Sr", 0.8344, 0.3564, 0.7525], ["B", 0.7262, 0.9703, 0.9506], ["O", 0.2923, 0.2574, 0.6474], ["O", 0.4149, 0.3167, 0.7572], ["O", 0.8877, 0.8692, 0.8936], ["B", 0.9207, 0.8707, 0.8665]]}, "definitions": "The barrier for holes is the channel's valence edge less the insulator's, and that for electrons is the insulator's conduction edge less the channel's. By our own rule, the glass's valence edge passes over one filled level for every 20 anions, which in oxides usually puts it 0.2 to 0.7 eV under the highest, and with nitrogen can put it further. Its conduction edge passes over up to as many empty levels that are spread over fewer than ten atoms.", "run_times": ["r²SCAN and HSE06 on the channel's crystal (4 atoms): 11 s on 16 vCPUs (Intel Xeon).", "melt, quench and vibrations of the glass with PET-MAD, 6 runs (117 atoms): 2,378 to 2,568 s each on 4 vCPUs (AMD EPYC).", "r²SCAN relaxation of the glass in the DFT code, 6 runs (117 atoms): 240 to 799 s each on 16 vCPUs (AMD EPYC, Intel Xeon).", "levels of the glass in the DFT code, once with HSE06 and twice with dielectric-dependent PBE0, 6 runs (117 atoms): 255 to 711 s each on 16 vCPUs (AMD EPYC, Intel Xeon).", "melt and quench of the insulator on the channel with PET-MAD, 10 runs (294 atoms): 847 to 1,697 s each on 16 vCPUs (AMD EPYC, Intel Xeon).", "r²SCAN relaxation of the stack in the DFT code, 10 runs (384 atoms): 709 to 1,377 s each on 16 vCPUs (Intel Xeon)."]}